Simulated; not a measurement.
{"material": "amorphous Co₅₅B₂₂Zr₁₈Sc₅", "nominal_atomic_percent": {"B": 22.0, "Co": 55.0, "Sc": 5.0, "Zr": 18.0}, "how_its_cells_were_made": "The learned potential PET-OMat-S 1.0 cooled 4 melts of about 100 atoms (starting temperature 3300 to 4000 K) at 91 to 110 K/ps, with its pressure corrected to DFT's, to 45% of their starting temperature, and then to 300 K in a few ps. VASP, in r²SCAN at one k-point, with collinear spin from a ferromagnetic start, then relaxed each glass's atoms and volume at 0 K. So fast a quench leaves more disorder than a real glass has, and the composition may really crystallise or unmix.", "cell": "Number 4 of 4. One cell's values scatter about the glass's.", "atoms_in_the_cell": {"B": 22, "Co": 55, "Sc": 5, "Zr": 18}, "structure": {"method": "A learned potential's quench, relaxed in r²SCAN by VASP.", "cubic_cell_side_angstrom": 10.645, "positions_angstrom": {"B": [[4.97, 2.33, 7.56], [9.32, 3.31, 1.11], [5.57, 2.0, 3.91], [10.5, 8.33, 0.48], [3.81, 4.37, 5.23], [5.01, 8.18, 10.42], [3.44, 1.94, 9.98], [7.21, 7.59, 2.47], [9.1, 3.28, 4.28], [0.98, 9.08, 6.55], [1.4, 1.74, 6.77], [9.26, 7.24, 7.82], [0.58, 5.63, 3.16], [4.33, 5.37, 3.87], [7.77, 1.93, 6.78], [3.16, 5.28, 10.33], [3.95, 7.06, 7.67], [5.84, 2.64, 2.28], [8.17, 4.47, 8.3], [0.47, 0.37, 2.13], [5.84, 9.99, 8.19], [9.2, 1.09, 9.72]], "Co": [[5.98, 10.02, 10.46], [7.99, 6.08, 6.87], [10.03, 5.3, 8.16], [8.71, 3.66, 6.6], [7.6, 0.24, 8.77], [2.29, 5.51, 1.79], [5.01, 8.71, 6.42], [8.5, 0.21, 6.1], [2.85, 3.44, 0.46], [3.01, 2.48, 7.95], [6.67, 0.81, 2.47], [3.67, 7.07, 3.16], [9.34, 3.17, 9.6], [10.33, 2.25, 5.51], [6.45, 5.07, 9.11], [3.97, 6.42, 5.64], [10.45, 9.05, 2.57], [6.16, 0.89, 6.93], [2.67, 8.13, 6.69], [4.11, 0.65, 3.13], [4.43, 2.39, 5.56], [9.32, 6.92, 3.47], [2.17, 1.35, 1.32], [0.51, 7.26, 7.28], [4.73, 3.52, 9.44], [7.28, 5.67, 2.55], [0.74, 10.02, 0.37], [7.34, 2.27, 4.88], [5.81, 4.05, 3.83], [3.76, 8.97, 4.48], [1.8, 9.59, 8.39], [5.87, 6.74, 7.36], [1.84, 8.0, 1.51], [2.27, 5.15, 4.18], [0.1, 6.56, 1.48], [0.48, 3.36, 7.55], [7.82, 3.16, 2.57], [0.25, 0.15, 6.61], [2.34, 9.91, 2.46], [4.58, 6.36, 9.41], [6.31, 7.08, 0.77], [7.27, 8.96, 6.93], [4.35, 8.75, 8.68], [9.85, 7.11, 9.73], [10.14, 1.58, 0.79], [8.71, 7.63, 1.24], [5.06, 1.07, 9.07], [6.93, 2.79, 8.36], [9.54, 4.72, 2.63], [2.15, 3.1, 5.53], [7.98, 4.88, 4.62], [3.76, 7.1, 0.86], [4.67, 1.61, 0.95], [9.42, 1.61, 7.8], [7.97, 9.12, 3.32]], "Sc": [[7.22, 7.91, 9.23], [1.47, 7.67, 4.25], [3.51, 3.11, 3.07], [6.03, 4.28, 6.46], [3.51, 0.2, 7.0]], "Zr": [[10.6, 5.11, 5.49], [0.57, 3.04, 2.89], [3.28, 10.09, 10.55], [9.9, 9.51, 8.59], [1.84, 7.36, 9.6], [1.04, 1.42, 9.31], [9.39, 8.48, 5.5], [1.59, 0.38, 4.51], [5.18, 4.83, 1.19], [7.12, 2.13, 0.15], [2.73, 4.94, 7.66], [9.12, 0.79, 3.59], [5.28, 9.12, 2.14], [6.12, 10.36, 4.78], [6.29, 7.02, 4.67], [8.3, 5.3, 0.1], [0.65, 4.47, 10.47], [8.51, 10.02, 0.82]]}}, "density": {"method": "The volume that VASP's r²SCAN gave after the learned potential's quench.", "known_error": "Against 31 measured amorphous metals it was 3% high on average, and its root-mean-square error in a change was 9%.", "g_per_cm3": 7.36}}